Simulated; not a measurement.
{"formula": "BaAu4Ga2Al", "space_group": "R-3m", "property": "electric field gradients and quadrupole couplings", "method": {"name": "r²SCAN", "program": "dft", "known_error": "These runs use's own PAW data, which differ from the ground state's."}, "notes": ["The gradients are for atoms at rest. Vzz is the tensor's principal value of largest size. A coupling is the size of eQVzz/h, for the isotope's tabulated quadrupole moment Q (Stone, IAEA, INDC(NDS)-0833, 2021). A site's number counts its element's sites in the structure's order.", "Spin–orbit coupling is left out, which can move the gradients at and beside Au. In our tests it moved some heavy elements' by next to nothing, and Bi's in Bi₂Se₃ by over half."], "caution": "Some of these results are doubtful; see the notes after them.", "structure": {"cell": {"a": 4.469, "c": 29.408}, "sites": [["Ba", "3a", 0, 0, 0], ["Au", "6c", 0, 0, 0.1427], ["Au", "6c", 0, 0, 0.4115], ["Ga", "6c", 0, 0, 0.247], ["Al", "3b", 0, 0, 0.5]], "relaxed_in": "r²SCAN", "starting_structure": "a calculated one from the Alexandria database"}, "values": {"sites": {"Ba": {"Vzz_1e21_V_per_m2": -4.62, "asymmetry": 0.0, "isotope": "137Ba", "quadrupole_coupling_size_MHz": 26.4, "highest_NQR_line_MHz": 13.2}, "Au1": {"Vzz_1e21_V_per_m2": 4.7, "asymmetry": 0.0, "Vzz_axis": "along c", "isotope": "197Au", "quadrupole_coupling_size_MHz": 62.2, "highest_NQR_line_MHz": 31.1}, "Au2": {"Vzz_1e21_V_per_m2": 10.4, "asymmetry": 0.0, "Vzz_axis": "along c (towards a neighbouring Al)", "isotope": "197Au", "quadrupole_coupling_size_MHz": 138, "highest_NQR_line_MHz": 68.9}, "Ga": {"Vzz_1e21_V_per_m2": 7.36, "asymmetry": 0.0, "isotope": "69Ga", "quadrupole_coupling_size_MHz": 30.5, "highest_NQR_line_MHz": 15.2}, "Al": {"Vzz_1e21_V_per_m2": 0.37, "asymmetry": 0.0, "isotope": "27Al", "quadrupole_coupling_size_MHz": 1.31, "highest_NQR_line_MHz": 0.393}}}, "ground_state": {"method": "r²SCAN", "program": "dft", "energy_above_hull_meV_per_atom": 106, "magnetic_order": "none"}, "notes_on_the_results": {"notes": ["At Au1, a coarser mesh of k-points changes the gradient by 6%.", "By Löwdin's projections in the DFT code, Au1's d orbitals hold 9.64 electrons, and dxy + dx²−y² − (dxz + dyz)/2 − dz² is −0.05, with z along the axis of Vzz; Au2's d orbitals hold 9.60 electrons, and dxy + dx²−y² − (dxz + dyz)/2 − dz² is −0.01, with z along the axis of Vzz. These counts move charge from anions to cations, so they compare only between sites with like neighbours, and to about 0.03 electron. A positive imbalance makes Vzz more positive, but uneven p orbitals, which aren't counted, often outweigh it.", "The gradient at Au1 and Au2 is less sure than the known error says. Those of linear gold(I) were 11 to 38% too small, and those of square-planar gold(III) up to 1.9 mm/s off, most of all where the measured one is near zero.", "At Ba, Ga and Al, a coarser mesh of k-points may change the gradient by up to a quarter, or by 0.04 × 10²¹ V/m² where it is small."]}, "run_times": {"this_property": ["r²SCAN single point with electric field gradients (8 atoms, 2,700 k-points): 84 s on 4 vCPUs (Intel Xeon).", "r²SCAN single point with electric field gradients on a coarser k-mesh as a check (8 atoms, 1,372 k-points): 32 s on 4 vCPUs (Intel Xeon).", "r²SCAN single point (8 atoms, 578 k-points): 32 s on 4 vCPUs (Intel Xeon).", "Together these used 9.9 vCPU-minutes."]}}